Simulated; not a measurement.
{"formula": "Cs2YMg3F12", "space_group": "R-3m", "property": "orbital make-up of the electronic states", "method": {"name": "r²SCAN, with Löwdin's projections of the states", "program": "our DFT code", "known_error": "In our tests on 61 crystals, our DFT code and VASP agreed within 0.05 eV on a centre and 1 point on a share nine times in ten, but another choice of orbitals often changes a share by 10 to 60% of itself, and typically moves a centre by 0.1 eV, or by 0.3 for an early metal's d and 0.7 for a metal's p."}, "notes": ["Our DFT code projects the states on free atoms' orbitals, made orthogonal by Löwdin's method, and our own script averages over energy, so counts and shares are approximate.", "A shell's centre is the mean energy of the middle 80% of its filled states, over all its element's atoms, and its marks are the means around their 10% and 90% points. Its count includes its share of the bonds, so a formally empty shell has one too.", "What a shell has below the lowest energy that is counted, as in the 2s bands of N, O and F, is left out, so its count can be short.", "Energies are from the Fermi level, and states are counted down to −12 eV, or −17 for Cs 5p. A shell may have gaps between its marks, so its centre is a mean and needn't be a level. Weight in a distant band can pull a mark far out, and the centre too.", "Densities of states are of both spins, and are converged to about 5%, except beside narrow peaks and in dips. Those at the Fermi level are averaged over about 0.1 eV, so beside a steep edge they take in its tail.", "The empty d shell of Cs isn't projected on, though those of Ca, Sr and Ba are. So the other atoms' figures take in part of that weight, and can read up to about a fifth higher than they would beside one of those three.", "The rest of the states lies in shells that aren't named, such as most elements' outer s, or in no orbital, as between the atoms. Most metals' empty p shells aren't projected on, so their neighbours' counts and shares take in part of that weight.", "The d shell of Y is wide enough to take in part of the neighbours' states, so its weight in the filled states and at the Fermi level can be too high.", "These states are calculated without spin–orbit coupling, which would split Cs 5p.", "The remaining notes are on the crystal's structure and ground state.", "r²SCAN can give a metal moments that are too large, or that the real one lacks, and can choose the wrong order."], "caution": "The crystal's structure or ground state is in some doubt; see the notes after the results.", "structure": {"cell": {"a": 7.438, "c": 18.691}, "sites": [["Cs", "6c", 0, 0, 0.3839], ["Y", "3a", 0, 0, 0], ["Mg", "9d", 0.5, 0, 0.5], ["F", "18h", 0.1267, 0.8733, 0.18], ["F", "18h", 0.1426, 0.8574, 0.9383]], "relaxed_in": "r²SCAN", "starting_structure": "a calculated one from the Alexandria database"}, "values": {"filled_shells": {"Cs 5p": {"electrons_per_atom": 6.0, "centre_eV": -4.51, "lower_mark_eV": -4.7, "upper_mark_eV": -4.1}, "Y 4d": {"electrons_per_atom": 1.0, "centre_eV": -1.9, "lower_mark_eV": -2.9, "upper_mark_eV": -0.9}, "F 2p": {"electrons_per_atom": 5.7, "centre_eV": -1.22, "lower_mark_eV": -2.4, "upper_mark_eV": -0.4}}, "states_at_the_fermi_level_per_eV_per_atom": 0.51, "mean_states_per_eV_per_atom_in_ranges_from_the_fermi_level": {"−1.5 to 0 eV": 1.64, "−0.3 to 0 eV": 0.9, "0 to 0.3 eV": 0.2, "0 to 1.5 eV": 0.04}, "shares_at_the_fermi_level_percent": {"F 2p": 99, "the rest": 1}, "states_at_the_fermi_level_per_eV_per_atom_of_its_element": {"Y 4d": 0.009, "F 2p": 0.75}}, "ground_state": {"method": "r²SCAN", "program": "our DFT code", "energy_above_hull_meV_per_atom": 51, "magnetic_order": "ferromagnetic", "kind_of_order_is_decided_in_this_method": false}, "notes_on_the_results": {"notes": ["Within 1.5 eV of the Fermi level the density of states, per eV and atom and averaged over about 0.1 eV, is highest (2.34) at −0.70 eV. It stays above half of that from −2.12 to −0.23 eV, which reaches beyond those 1.5 eV. Within 1.5 eV of the Fermi level it is lowest (0.000) at the upper end of that range.", "The remaining notes are on the crystal's structure and ground state.", "The magnetic order is undecided, since a rougher run with opposed spins, which are slight within the atomic spheres, ended near or below parallel spins and wasn't followed up.", "The ground state's Fermi level lies about 0.1 eV below a gap of about 7.6 eV, with 1 hole between them for every 18 atoms. The crystal's carriers and moments are those of holes in its anions' p bands. A functional without exact exchange spreads such holes too far, and so can a hybrid on the same symmetric structure. A real crystal would probably trap them, on single anions or in bonds between two, and not be a magnetic metal."]}, "run_times": {"this_property": ["Our DFT code, r²SCAN single point with density of states (18 atoms, 6×6×6 k-mesh, 11×11×11 k-mesh for the density of states, spin-polarised): 60 s on 16 vCPUs (Intel Xeon)."]}}